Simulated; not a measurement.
{"formula": "Zr3TiGa2", "space_group": "Cmmm", "property": "plasma frequency and Fermi velocity", "method": {"name": "r²SCAN", "program": "The DFT code and BoltzTraP2 26.3.1", "known_error": "In our tests on 28 metals, its plasma frequencies missed the measured ones by 13% in the median and were mostly too high, most of all in the magnets Fe and FeSn, at 1.7 and 2.6 times the measured."}, "notes": ["BoltzTraP2 interpolated the bands from 1060 irreducible k-points. The sums over the Fermi surface are at 300 K, without spin–orbit coupling. The plasma frequency is Drude's, unscreened. All electrons are taken to have one mean free path λ, which isn't calculated. Correlations that make electrons heavier are left out.", "These are the figures of the magnetic order that is given, and can change much with that order.", "The remaining notes are on the crystal's structure and ground state.", "r²SCAN can give a metal moments that are too large, or that the real one lacks, and can choose the wrong order."], "structure": {"cell": {"a": 4.412, "b": 14.004, "c": 3.743}, "sites": [["Zr", "2a", 0, 0, 0], ["Zr", "4i", 0, 0.3259, 0], ["Ti", "2c", 0.5, 0, 0.5], ["Ga", "4j", 0, 0.1527, 0.5]], "relaxed_in": "r²SCAN", "starting_structure": "a calculated one from the Alexandria database"}, "values": {"plasma_frequency_eV": 2.28, "rms_fermi_velocity_1e5_m_per_s": 2.43, "resistivity_times_mean_free_path_1e-16_ohm_m2": 24.5, "lowest_plasma_frequency_eV": 1.89, "highest_plasma_frequency_eV": 2.62, "resistivity_times_mean_free_path_along_best_axis_1e-16_ohm_m2": 18.7, "resistivity_times_mean_free_path_along_worst_axis_1e-16_ohm_m2": 34.9}, "ground_state": {"method": "r²SCAN", "program": "dft", "energy_above_hull_meV_per_atom": 84, "magnetic_order": "antiferromagnetic"}, "notes_on_the_results": {"notes": ["The plasma frequency is 2.62 eV along a, 2.27 along c and 1.89 along b, with a root mean square of 2.28. On their own k-mesh, these sums have 0.65 states per eV and atom at the Fermi level.", "The resistivity times λ is 18.7 × 10⁻¹⁶ Ω m² along a, 24.8 along c and 34.9 along b, with a harmonic mean of 24.5."]}, "run_times": {"this_property": ["r²SCAN single point with band energies, 8 runs (12 atoms, 384 k-points, spin-polarised): from 29 s (bands at 320 k-points) to 1.9 min (bands at 530 k-points) on 16 vCPUs, summing to 7.2 min.", "BoltzTraP2, band interpolation and Boltzmann transport, 4 runs (12 atoms, 14 bands): from 4 s (83 irreducible k-points) to 8 s (1,060 irreducible k-points) on 4 vCPUs (Intel Xeon), summing to 21 s.", "Together these used 1.9 vCPU-hours."]}}